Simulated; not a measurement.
{"formula": "ZrRhIn5", "space_group": "P4/mmm", "property": "electron–phonon coupling and superconductivity", "method": {"name": "Harmonic phonons and their coupling to the electrons by linear response in r²SCAN, without spin–orbit coupling, and then the isotropic Eliashberg equations, with an assumed μ* of 0.13, the conventional value (arXiv:cond-mat/9604124), which we take at the phonons' root mean square energy", "program": "dft", "known_error": "In our tests on 39 superconductors it gave 0.3 to 5.5 times the measured transition temperature, and typically 1.3 times, on 20 its λ was typically 1.5 times the value inferred from experiment, and a few metals that hardly superconduct, or don't, got transitions of up to 12 K."}, "notes": ["The mesh of phonons stands for a supercell 12 Å wide. The electrons' smearing of 0.4 eV, with which the phonons were calculated, can hide a weak charge-density wave. For the sums over the Fermi surface, the phonons and their coupling were interpolated onto a much denser mesh.", "Our own script gets the gap at 0 K, which is Δ and not 2Δ, from the isotropic transition by Mitrović's fit, the coherence length from that gap, and the penetration depth from λ and the plasma energy, as means over directions for a crystal without defects."], "caution": "Some of these results are doubtful; see the notes after them.", "values": {"electron_phonon_coupling_lambda": 0.44, "lambda_by_the_element_that_moves": {"Zr": 0.1, "Rh": 0.04, "In": 0.3}, "three_lowest_branches_share_of_lambda_percent": 20, "most_strongly_coupled_share_of_the_zone_that_gives_half_of_lambda_percent": 40, "superconducting_temperature_K": 0.39, "superconducting_temperature_at_other_mu_star_K": {"0.10": 0.8, "0.16": 0.15}, "superconducting_temperature_anisotropic_K": 0.7, "superconducting_temperature_by_mcmillans_formula_K": 0.44, "superconducting_temperature_by_allen_and_dynes_formula_K": 0.45, "superconducting_gap_meV": 0.059, "london_penetration_depth_nm": 48, "coherence_length_nm": 1900, "sommerfeld_coefficient_with_phonon_enhancement_mJ_per_K2_per_mol_of_formula_units": 8.1, "states_of_both_spins_at_fermi_level_per_eV_per_atom": 0.34, "plasma_energy_eV": 4.9, "root_mean_square_fermi_speed_1e6_m_per_s": 0.77, "coupling_weighted_logarithmic_mean_phonon_energy_meV": 11, "coupling_weighted_root_mean_square_phonon_energy_meV": 13, "lambda_times_mean_square_phonon_energy_meV2": 74, "phonon_energy_below_which_half_of_lambda_lies_meV": 11, "highest_phonon_energy_meV": 26}, "structure": {"cell": {"a": 4.557, "c": 7.295}, "sites": [["Zr", "1a", 0, 0, 0], ["Rh", "1b", 0, 0, 0.5], ["In", "1c", 0.5, 0.5, 0], ["In", "4i", 0, 0.5, 0.2952]], "relaxed_in": "r²SCAN", "starting_structure": "a calculated one from the Alexandria database"}, "ground_state": {"method": "r²SCAN", "program": "dft", "energy_above_hull_meV_per_atom": 5, "magnetic_order": "none"}, "notes_on_the_results": {"notes": ["The anisotropic transition temperature is from equations that let the gap vary over the Fermi surface, and follow the density of states away from the Fermi level. At a quarter of that temperature, the middle 90% of the states at the Fermi level have gaps of 0.038 to 0.135 meV, a spread of 119% of their mean. With a transition under 1 K, that spread is unsure, and isn't among the values.", "With an eighth of the points on the mesh for the Fermi surface, λ comes out 1% higher, and the transition within 0.1 K. The full mesh's density of states is within 3% of the converged one. The phonons' own mesh wasn't refined. At q = (0, 0, 0.5), q = (0.5, 0, 0.5) and q = (0.5, 0.5, 0.5) in the reciprocal axes of the cell that is given, where a distortion would double the primitive cell, the phonons are merely interpolated, so an instability there could be missed."]}, "run_times": {"this_property": ["r²SCAN single point, 2 runs (7 atoms): 8 s (64 k-points) and 17 s (576 k-points) on 4 vCPUs (Intel Xeon).", "r²SCAN relaxation (7 atoms, 256 k-points, 3 steps): 14 s on 4 vCPUs (Intel Xeon).", "r²SCAN DFPT electron–phonon coupling with its ground state, Boltzmann resistivity and Eliashberg equations (7 atoms, 216 k-points, 8-point q-mesh, 4,096-point fine k- and q-mesh): 46 min on 16 vCPUs (Intel Xeon).", "Together these used 12 vCPU-hours."]}}